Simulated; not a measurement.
{"formula": "Mg6AgZn", "space_group": "I4/mmm", "property": "relaxed structure and formation energy", "method": {"name": "r²SCAN", "program": "dft", "known_error": "On alloys and other crystals with few anions or none in our tests, it missed measured formation enthalpies by 0.05 eV per atom and volumes by 1.5% on average. Its competing phases and elements may have used any of our builds. Put on one zero, their energies agreed within 0.13 meV per atom in nine of ten, but about one magnetic run in fifty ended in another state."}, "notes": ["The hull is built from a list of measured and predicted phases of these elements, in the same method. Most of those were relaxed by a learned potential and then loosely by DFT, which in a few left the potential's cell as it was.", "In our tests the cohesive energies of 22 transition metals missed by 0.4 eV per atom on average, and a compound carries its elements' errors in proportion.", "The states at the Fermi level are averaged over about 0.1 eV.", "A label such as Mg1 counts that element's sites, in the structure's order.", "The formation energy is relative to hcp Mg, fcc Ag and hcp Zn.", "Our list of phases has no other structure of this formula, so none was compared."], "values": {"formation_energy_eV_per_atom": -0.058, "energy_above_hull_meV_per_atom": 42, "cohesive_energy_eV_per_atom": 1.88, "band_gap_eV": 0.0, "states_at_fermi_level_per_eV_per_atom": 0.3, "unenhanced_sommerfeld_coefficient_mJ_per_K2_per_mol_of_atoms": 0.71, "density_g_per_cm3": 3.3, "volume_Å3_per_atom": 20.09, "magnetic_order": "none", "dimensions_of_bonding": 3, "is_polar": false, "nearest_neighbours_Å": {"Mg–Ag": 2.84, "Mg–Zn": 2.84, "Mg–Mg": 3.12}, "neighbours": {"Mg1": "12 Mg (8 at 3.12 and 4 at 3.31 Å)", "Mg2": "2 Ag at 2.84 Å, 2 Zn at 2.84 Å and 9 Mg (4 at 3.12, 1 at 3.20 and 4 at 3.31 Å)", "Ag": "8 Mg at 2.84 Å and 4 Zn at 3.31 Å", "Zn": "8 Mg at 2.84 Å and 4 Ag at 3.31 Å"}, "lowest_mixture_of_other_formulas": [{"formula": "Mg26Ag7", "space_group": "Fm-3", "share_of_atoms": 0.589, "formation_energy_eV_per_atom": -0.117, "structure_is_from": "the Materials Project"}, {"formula": "Mg", "share_of_atoms": 0.223}, {"formula": "MgZn2", "space_group": "P6_3/mmc", "share_of_atoms": 0.188, "formation_energy_eV_per_atom": -0.165, "structure_is_from": "the Materials Project"}], "energy_above_that_mixture_meV_per_atom": 42}, "structure": {"cell": {"a": 4.686, "c": 14.643}, "sites": [["Mg", "4e", 0, 0, 0.2496], ["Mg", "8g", 0, 0.5, 0.1092], ["Ag", "2a", 0, 0, 0], ["Zn", "2b", 0, 0, 0.5]], "relaxed_in": "r²SCAN", "before_relaxation": {"source": "a calculated one from the Alexandria database", "space_group": "I4/mmm", "cell": {"a": 4.59, "c": 15.669}, "sites": [["Mg", "4e", 0, 0, 0.2504], ["Mg", "8g", 0, 0.5, 0.1088], ["Ag", "2a", 0, 0, 0], ["Zn", "2b", 0, 0, 0.5]]}}, "notes_on_the_results": {"notes": ["DFT reaches this structure both by itself and after a learned potential has taken the relaxation's first steps. No distortion of lower symmetry was looked for, except any that an order of spins or orbitals brings, so the crystal may be unstable against one.", "No moments survive from a start with parallel spins."]}, "run_times": {"relaxation_and_ground_state": ["The learned potential PET-MAD, first guess at the structure, which DFT may not use (8 atoms): 16 s on 4 vCPUs (AMD EPYC).", "r²SCAN single point, 5 runs (8 atoms): from 5 s (243 k-points, light settings) to 11 s (243 k-points, spin-polarised, light settings) on 4 vCPUs (AMD EPYC), summing to 45 s.", "r²SCAN relaxation, 3 runs (8 atoms): from 10 s (100 k-points, 4 steps) to 16 s (243 k-points, 7 steps) on 4 vCPUs (AMD EPYC), summing to 41 s.", "r²SCAN single point with band energies (8 atoms, 288 k-points, bands at 128 k-points): 13 s on 4 vCPUs (AMD EPYC).", "Together these used 7.7 vCPU-minutes."]}}